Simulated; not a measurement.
{"formula": "K4BeP2", "space_group": "R-3m", "property": "point defect", "of": {"defect": "K vacancy", "site": ["K", "6c", 0, 0, 0.2085]}, "method": {"name": "r²SCAN+rVV10 supercell at one k-point, searched from several starting structures in PBEsol, corrected for its size, and set against HSE06's band edges", "program": "VASP 6.6.1, with our DFT code for the band edges and the permittivity, and pydefect 0.10.1 for the correction", "known_error": "This sort of defect wasn't checked systematically, but donors' levels deeper than 0.1 eV were 0.4 eV from measured ones on average, and anion vacancies' 0.6 eV, and localised holes were up to 0.8 eV too deep; formation energies were 0.5 eV off for Schottky and Frenkel pairs, nearly all in halides, and a like calculation of neutral oxygen vacancies was 0.8 eV off."}, "notes": ["The remaining notes are on the crystal's structure and ground state.", "The gap in r²SCAN+rVV10 is typically 20 to 30% too narrow, by our tests."], "caution": "Some of these results are doubtful; see the notes after them.", "structure": {"cell": {"a": 5.529, "c": 25.056}, "sites": [["K", "6c", 0, 0, 0.2085], ["K", "6c", 0, 0, 0.3761], ["Be", "3a", 0, 0, 0], ["P", "6c", 0, 0, 0.0791]], "relaxed_in": "r²SCAN+rVV10", "starting_structure": "a measured one from the Crystallography Open Database"}, "values": {"host_band_gap_eV": 1.89, "stable_charges": [0, -1], "further_charges_may_be_stable": true, "transition_levels": [{"charges": "0/-1", "above_valence_band_eV": 0.77, "below_conduction_band_eV": 1.12, "kind": "hole localised at the defect"}], "formation_energy_with_fermi_level_at_valence_band_top_eV": {"0": 1.42, "-1": 2.19}, "formation_energy_with_fermi_level_in_mid_gap_eV": 1.25, "growth_for_these_energies": {"favours_the_defect": "most", "chemical_potentials_from_elements_at_0_K_eV": {"K": -0.34}, "in_equilibrium_with": ["solid KBeP from OQMD", "solid K₅P₄ (structure by analogy)"]}, "opposite_growth": {"chemical_potentials_from_elements_at_0_K_eV": {"K": 0.0}, "in_equilibrium_with": ["elemental K"], "adds_to_formation_energy_eV": 0.34}, "unpaired_electrons": {"0": 1, "-1": 0}}, "ground_state": {"method": "r²SCAN+rVV10", "program": "our DFT code", "energy_above_hull_meV_per_atom": 0, "magnetic_order": "none"}, "notes_on_the_results": {"notes": ["Charges from +1 to −1 were calculated, in a supercell of 56 atoms whose images lie 11.1 Å apart. There, at one mean-value k-point, away from Γ, VASP relaxed six defect structures with PBEsol, and then, with r²SCAN+rVV10, the best at each charge that the defect held. A relaxation stops, often at its first step in the second functional, once it is predicted to gain under 4 meV more in the first or 8 meV in the second, and that gain is counted. One that runs out of steps may have up to 50 meV left. The size correction (after Kumagai and Oba) uses a static permittivity of 6.4 to 10.0 by axis. Of two sites it is on the one that is lowest at a charge of −1, by 0.09 eV in PBEsol. Its other charges were started only there, and on another site its levels may differ.", "Aligned by the mean electrostatic potential, HSE06's valence-band top lies 0.25 eV below r²SCAN+rVV10's, and its conduction-band bottom 0.12 eV above r²SCAN+rVV10's, whose gap is 1.51 eV with the supercell's settings. Unless it is said below, a deep level stays put while those edges move, so its depth changes by that edge's shift.", "At the level (0/−1) the hole is localised on and around one P (one with 1 Be and 6 K neighbours). Its energy is taken from the orbital that it empties, in the distorted cell with that orbital filled, since r²SCAN would spread it out, and moves with the valence-band top from r²SCAN to HSE06. In our tests holes that spread this far over their neighbours came out 0.2 to 0.3 eV too deep in a cell of the usual size. It isn't known whether the defect can turn positive, since no starting structure put a second hole into the first one's distortion.", "At a charge of −1, its 4 nearest P (at first 3.24 to 3.39 Å away) move about 0.15 Å outwards, and its 6 nearest K (at first 3.81 Å away) move about 0.3 Å inwards. At a charge of 0 the defect has the localised hole. 32% of its orbital is on one P, with 36% in all on three more P and 7% on one K, up to 6.7 Å away. The first P's bond to Be, of 1.97 Å, hardly changes, and its 6 bonds to K, of 3.19 to 3.31 Å, lengthen by between 0.00 and 0.08 Å.", "The following capture's numbers are only for information, and aren't settled, since the carrier is loosely trapped, and in GaN such a one's emission came out 0.8 eV too low. At a charge of 0 the defect can capture an electron from the conduction-band bottom, which frees 1.12 eV. The atoms then move, by 1.9 amu^½ Å in mass-weighted distance, and give 0.27 eV to phonons, so the emission peaks at 0.85 eV. Of that relaxation, 0.16 eV is the correction for the cell's size, mostly for the ions' polarisation beyond it. The motion and its forces are only those within the cell. By the forces that set off that motion, the phonons' mean energy is 29 meV, and so the Huang–Rhys factor is 9.4. That makes the band 0.21 eV wide at half its height in the cold, and 0.29 eV at 300 K. The two states' parabolas cross 0.67 eV up, which is the classical barrier to capture without light. Any error in HSE06's gap passes into these energies.", "Whether the perfect crystal traps a hole as deeply isn't known."]}, "run_times": {"this_property": ["Our DFT code, r²SCAN single point, 2 runs (7 atoms): 3 s (49 k-points) and 6 s (196 k-points) on 4 vCPUs (AMD EPYC).", "Our DFT code, r²SCAN single point with band energies, 2 runs (7 atoms, 49 k-points): 3 s (bands at 9 k-points) and 7 s (bands at 36 k-points) on 4 vCPUs (AMD EPYC).", "Our DFT code, HSE06 single point with band energies (7 atoms, 49 k-points, bands at 1 k-point): 20 s on 16 vCPUs (Intel Xeon).", "Our DFT code, r²SCAN single point with band energies (7 atoms, 108 k-points, bands at 4 k-points): 5 s on 4 vCPUs (Intel Xeon).", "Our DFT code, r²SCAN DFPT Γ-point phonons, permittivity and Born charges with their ground state (7 atoms, 108 k-points, further k-points of its own for the field's response): 24 s on 16 vCPUs (Intel Xeon).", "pydefect, finite-size charge corrections, 13 runs: 2 to 3 s each on 4 vCPUs (AMD EPYC), summing to 28 s.", "Its runs, timed or not, include those on the perfect crystal, and any on an element, but not those behind its hull of competing phases."]}}